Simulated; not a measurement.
{"formula": "Ba2Zn3Al4Ge", "space_group": "P-4m2", "property": "electric field gradients and quadrupole couplings", "method": {"name": "r²SCAN", "program": "dft", "known_error": "In our tests on 74 crystals, 83 quadrupole couplings of various elements lay typically 10% from the measured ones, and within 25% four times in five, though small ones can be far off."}, "notes": ["The gradients are for atoms at rest. Vzz is the tensor's principal value of largest size. A coupling is the size of eQVzz/h, for the isotope's tabulated quadrupole moment Q (Stone, IAEA, INDC(NDS)-0833, 2021). A site's number counts its element's sites in the structure's order."], "caution": "Some of these results are doubtful; see the notes after them.", "structure": {"cell": {"a": 4.488, "c": 11.119}, "sites": [["Ba", "2g", 0, 0.5, 0.2448], ["Zn", "1a", 0, 0, 0], ["Zn", "2g", 0, 0.5, 0.6314], ["Al", "1c", 0.5, 0.5, 0.5], ["Al", "1d", 0, 0, 0.5], ["Al", "2g", 0, 0.5, 0.8729], ["Ge", "1b", 0.5, 0.5, 0]], "relaxed_in": "r²SCAN", "starting_structure": "a calculated one from the Alexandria database"}, "values": {"sites": {"Ba": {"Vzz_1e21_V_per_m2": -4.24, "asymmetry": 0.44, "isotope": "137Ba", "quadrupole_coupling_size_MHz": 24.2, "highest_NQR_line_MHz": 12.5}, "Zn1": {"Vzz_1e21_V_per_m2": -6.3, "asymmetry": 0.0, "isotope": "67Zn", "quadrupole_coupling_size_MHz": 18.6, "highest_NQR_line_MHz": 5.57}, "Zn2": {"Vzz_1e21_V_per_m2": -0.35, "asymmetry": 0.74, "isotope": "67Zn", "quadrupole_coupling_size_MHz": 1.03, "highest_NQR_line_MHz": 0.283}, "Al1": {"Vzz_1e21_V_per_m2": -1.87, "asymmetry": 0.0, "Vzz_axis": "along c", "isotope": "27Al", "quadrupole_coupling_size_MHz": 6.63, "highest_NQR_line_MHz": 1.99}, "Al2": {"Vzz_1e21_V_per_m2": -1.81, "asymmetry": 0.0, "Vzz_axis": "along c", "isotope": "27Al", "quadrupole_coupling_size_MHz": 6.42, "highest_NQR_line_MHz": 1.93}, "Al3": {"Vzz_1e21_V_per_m2": 1.04, "asymmetry": 0.09, "Vzz_axis": "at right angles to c", "isotope": "27Al", "quadrupole_coupling_size_MHz": 3.69, "highest_NQR_line_MHz": 1.1}, "Ge": {"Vzz_1e21_V_per_m2": -8.23, "asymmetry": 0.0, "isotope": "73Ge", "quadrupole_coupling_size_MHz": 39.0, "highest_NQR_line_MHz": 6.5}}}, "ground_state": {"method": "r²SCAN", "program": "dft", "energy_above_hull_meV_per_atom": 49, "magnetic_order": "none"}, "notes_on_the_results": {"notes": ["By Löwdin's projections, Al1's p orbital along the axis of Vzz holds 0.97 electrons, and the two across it 0.78 each on average; Al2's p orbital along the axis of Vzz holds 0.96 electrons, and the two across it 0.78 each on average; Al3's p orbital along the axis of Vzz holds 0.64 electrons, and the two across it 0.87 each on average. These counts move charge from anions to cations, so they compare only between sites with like neighbours, and to about 0.03 electron. In our tests such counts followed large changes of a gradient, but not always those of about 10%.", "At Ba, Zn1, Zn2 and Ge, a coarser mesh of k-points may change the gradient by up to a quarter, or by 0.04 × 10²¹ V/m² where it is small."]}, "run_times": {"this_property": ["r²SCAN single point with electric field gradients (10 atoms, 1,690 k-points): 21 s on 16 vCPUs (AMD EPYC).", "r²SCAN single point with electric field gradients (10 atoms, 784 k-points): 43 s on 4 vCPUs (AMD EPYC).", "r²SCAN single point (10 atoms, 384 k-points): 33 s on 4 vCPUs (AMD EPYC).", "Together these used 11 vCPU-minutes."]}}